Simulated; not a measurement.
{"formula": "ZrTi4Pd5", "space_group": "P4/mmm", "property": "relaxed structure and formation energy", "method": {"name": "r²SCAN", "program": "dft", "known_error": "On alloys and other crystals with few anions or none in our tests, it missed measured formation enthalpies by 0.05 eV per atom and volumes by 1.5% on average. Its competing phases and elements may have used any of our builds. Put on one zero, their energies agreed within 0.13 meV per atom in nine of ten, but about one magnetic run in fifty ended in another state."}, "notes": ["The hull is built from a list of measured and predicted phases of these elements, in the same method. Most of those were relaxed by a learned potential and then loosely by DFT, which in a few left the potential's cell as it was.", "In our tests the cohesive energies of 22 transition metals missed by 0.4 eV per atom on average, and a compound carries its elements' errors in proportion.", "The states at the Fermi level are averaged over about 0.1 eV.", "A label such as Ti1 counts that element's sites, in the structure's order.", "The formation energy is relative to ω-Zr (lower in r²SCAN than its usual form), ω-Ti (lower in r²SCAN than its usual form) and fcc Pd (ferromagnetic in r²SCAN, unlike the real metal; the moments lower that metal by about 10 meV per Pd atom).", "Our list of phases has no other structure of this formula, so none was compared.", "r²SCAN can give a metal moments that are too large, or that the real one lacks, and can choose the wrong order."], "caution": "Some of these results are doubtful; see the notes after them.", "values": {"formation_energy_eV_per_atom": -0.54, "energy_above_hull_meV_per_atom": 70, "cohesive_energy_eV_per_atom": 5.03, "band_gap_eV": 0.0, "states_at_fermi_level_per_eV_per_atom": 0.81, "unenhanced_sommerfeld_coefficient_mJ_per_K2_per_mol_of_atoms": 1.91, "density_g_per_cm3": 8.47, "volume_Å3_per_atom": 15.98, "magnetic_order": "antiferromagnetic", "kind_of_order_is_decided_in_this_method": false, "net_moment_μB_per_formula_unit": 0.0, "dimensions_of_bonding": 3, "is_polar": false, "nearest_neighbours_Å": {"Ti–Pd": 2.74, "Zr–Zr": 2.88}, "neighbours": {"Zr": "4 Zr at 2.88 Å and 8 Pd at 2.94 Å [cuboctahedron]", "Ti1": "8 Pd (4 at 2.74 and 4 at 2.78 Å) and 4 Ti at 2.88 Å [cuboctahedron]", "Ti2": "8 Pd at 2.78 Å and 4 Ti at 2.88 Å [cuboctahedron]", "Pd1": "8 Ti at 2.78 Å and 4 Pd at 2.88 Å [cuboctahedron]", "Pd2": "4 Ti at 2.74 Å, 4 Pd at 2.88 Å and 4 Zr at 2.94 Å [cuboctahedron]", "Pd3": "8 Ti at 2.78 Å and 4 Pd at 2.88 Å [cuboctahedron]"}, "shortest_distances_of_other_pairs_Å": {"Zr–Ti": 3.96}, "lowest_mixture_of_other_formulas": [{"formula": "Ti2Pd", "space_group": "I4/mmm", "share_of_atoms": 0.6, "formation_energy_eV_per_atom": -0.453, "structure_is_from": "the Materials Project"}, {"formula": "ZrPd3", "space_group": "P6_3/mmc", "share_of_atoms": 0.4, "formation_energy_eV_per_atom": -0.847, "structure_is_from": "the Materials Project"}], "energy_above_that_mixture_meV_per_atom": 70}, "structure": {"cell": {"a": 2.881, "c": 19.254}, "sites": [["Zr", "1a", 0, 0, 0], ["Ti", "2g", 0, 0, 0.2055], ["Ti", "2g", 0, 0, 0.4019], ["Pd", "1d", 0.5, 0.5, 0.5], ["Pd", "2h", 0.5, 0.5, 0.1101], ["Pd", "2h", 0.5, 0.5, 0.3037]], "relaxed_in": "r²SCAN", "before_relaxation": {"source": "a calculated one from the Alexandria database", "space_group": "P4/mmm", "cell": {"a": 3.022, "c": 17.959}, "sites": [["Zr", "1a", 0, 0, 0], ["Ti", "2g", 0, 0, 0.2069], ["Ti", "2g", 0, 0, 0.4018], ["Pd", "1d", 0.5, 0.5, 0.5], ["Pd", "2h", 0.5, 0.5, 0.1143], ["Pd", "2h", 0.5, 0.5, 0.303]]}}, "notes_on_the_results": {"notes": ["DFT reaches this structure both by itself and after a learned potential has taken the relaxation's first steps. No distortion of lower symmetry was looked for, except any that an order of spins or orbitals brings, so the crystal may be unstable against one.", "The magnetic order is undecided, since the lowest states are too close to rank with confidence."]}, "run_times": {"relaxation_and_ground_state": ["The learned potential PET-MAD, first guess at the structure, which DFT may not use (10 atoms): 16 s on 4 vCPUs (AMD EPYC).", "r²SCAN single point, 17 runs: from 10 s (10 atoms, 64 k-points, spin-polarised) to 72 s (20 atoms, 98 k-points, spin-polarised, light settings) on 4 vCPUs (Intel Xeon), summing to 9.8 min.", "r²SCAN single point, 18 runs (spin-polarised): from 10 s (20 atoms, 144 k-points, light settings) to 54 s (40 atoms, 64 k-points, light settings) on 16 vCPUs (Intel Xeon), summing to 6.1 min.", "r²SCAN relaxation, 2 runs (10 atoms, spin-polarised): 11 s (242 k-points, 6 steps) and 30 s (576 k-points, 4 steps) on 16 vCPUs (Intel Xeon).", "r²SCAN relaxation, 2 runs (10 atoms, 98 k-points, spin-polarised): 18 s (2 steps) and 26 s (5 steps) on 4 vCPUs (Intel Xeon).", "r²SCAN single point, 3 runs (20 atoms, 121 k-points, spin-polarised, light settings): 35 to 62 s each on 16 vCPUs (Intel Xeon), summing to 2.4 min.", "r²SCAN single point with band energies (20 atoms, 288 k-points, bands at 110 k-points, spin-polarised): 68 s on 16 vCPUs (Intel Xeon).", "Together these used 3.5 vCPU-hours."]}}